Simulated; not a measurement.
{"formula": "Na2Al2Si3O10", "space_group": "C2", "property": "relaxed structure and formation energy", "method": {"name": "r²SCAN", "program": "dft", "known_error": "On oxides and halides in our tests, it missed measured formation enthalpies by 0.07 eV per atom and volumes by 1% on average. Its competing phases and elements may have used any of our builds. Put on one zero, their energies agreed within 0.13 meV per atom in nine of ten, but about one magnetic run in fifty ended in another state."}, "notes": ["The hull is built from a list of measured and predicted phases of these elements, in the same method. Most of those were relaxed by a learned potential and then loosely by DFT, which in a few left the potential's cell as it was.", "A label such as Na1 counts that element's sites, in the structure's order.", "The formation energy is relative to bcc Na, fcc Al, diamond Si and O₂ molecules.", "The gap in r²SCAN is typically 20 to 30% too narrow, by our tests."], "caution": "Some of these results are doubtful; see the notes after them.", "structure": {"cell": {"a": 15.98, "b": 6.397, "c": 11.483, "beta": 133.7}, "sites": [["Na", "4c", 0.1178, 0, 0.3588], ["Na", "4c", 0.2486, 0.2854, 0.8609], ["Al", "4c", 0.0987, 0.5161, 0.2221], ["Al", "4c", 0.1312, 0.763, 0.7177], ["Si", "2a", 0, 0.9003, 0], ["Si", "2b", 0, 0.1468, 0.5], ["Si", "4c", 0.0943, 0.5193, 0.4637], ["Si", "4c", 0.1264, 0.2734, 0.0223], ["O", "4c", -0.0058, 0.7119, 0.6455], ["O", "4c", 0.0313, 0.2878, 0.4148], ["O", "4c", 0.0449, 0.4479, 0.8873], ["O", "4c", 0.0603, 1.0421, 0.9553], ["O", "4c", 0.1008, 0.7662, 0.1597], ["O", "4c", 0.1146, 1.0166, 0.645], ["O", "4c", 0.1537, 0.3272, 0.1829], ["O", "4c", 0.1585, 0.5529, 0.6486], ["O", "4c", 0.1777, 0.5093, 0.4298], ["O", "4c", 0.249, 0.2538, 0.0709]], "relaxed_in": "r²SCAN", "before_relaxation": {"source": "a calculated one from the Materials Project", "space_group": "C2", "cell": {"a": 16.357, "b": 6.498, "c": 11.725, "beta": 133.45}, "sites": [["Na", "4c", 0.1347, 0, 0.3552], ["Na", "4c", 0.244, 0.2475, 0.8628], ["Al", "4c", 0.0914, 0.4743, 0.2168], ["Al", "4c", 0.1312, 0.7173, 0.7132], ["Si", "2a", 0, 0.8557, 0], ["Si", "2b", 0, 0.0979, 0.5], ["Si", "4c", 0.0901, 0.4722, 0.46], ["Si", "4c", 0.128, 0.2285, 0.0301], ["O", "4c", 0.0004, 0.6561, 0.6496], ["O", "4c", 0.0322, 0.2396, 0.4179], ["O", "4c", 0.049, 0.3984, 0.8932], ["O", "4c", 0.0654, 0.9968, 0.9656], ["O", "4c", 0.0954, 0.7233, 0.1595], ["O", "4c", 0.1127, 0.9709, 0.6444], ["O", "4c", 0.1497, 0.2851, 0.1845], ["O", "4c", 0.1606, 0.5128, 0.6446], ["O", "4c", 0.1696, 0.4594, 0.4213], ["O", "4c", 0.2493, 0.209, 0.0796]]}}, "values": {"formation_energy_eV_per_atom": -2.949, "energy_above_hull_meV_per_atom": 45, "cohesive_energy_eV_per_atom": 5.99, "band_gap_eV": 5.34, "gap_is_direct": true, "least_direct_gap_eV": 5.34, "density_g_per_cm3": 2.69, "volume_Å3_per_atom": 12.48, "magnetic_order": "none", "dimensions_of_bonding": 3, "is_polar": true, "nearest_neighbours_Å": {"Si–O": 1.6, "Al–O": 1.73, "Na–O": 2.37}, "neighbours": {"Na1": "5 O at 2.37 to 2.65 Å [2 more O at 3.22 Å]", "Na2": "6 O (5 at 2.42 to 2.75 and 1 at 3.09 Å) [2 more O at 3.23 to 3.27 Å]", "Al1 and Al2": "4 O at 1.73 to 1.77 Å [AlO₄ tetrahedron, angles 103 to 120°]", "Si1, Si2, Si3 and Si4": "4 O at 1.60 to 1.67 Å [SiO₄ tetrahedron, angles 105 to 118°]", "O1, O6, O8 and O9": "1 Si at 1.61 to 1.63 Å, 1 Al at 1.76 to 1.77 Å (Si–O–Al 113 to 131°) and 1 Na at 2.37 to 2.55 Å", "O2": "2 Si at 1.64 and 1.66 Å (131° apart) and 1 Na at 2.63 Å", "O3 and O7": "1 Si at 1.60 to 1.61 Å and 1 Al at 1.73 to 1.75 Å (Si–O–Al 131 to 132°)", "O4": "2 Si at 1.64 and 1.67 Å (132° apart) and 2 Na at 2.65 and 2.75 Å", "O5": "1 Si at 1.62 Å, 1 Al at 1.76 Å (Si–O–Al 131°) and 2 Na at 2.58 Å", "O10": "1 Si at 1.63 Å, 1 Al at 1.77 Å (Si–O–Al 112°) and 2 Na at 2.42 and 3.09 Å"}, "shortest_distances_of_other_pairs_Å": {"Al–Si": 2.82, "Si–Si": 3.0, "Na–Si": 3.19, "Na–Al": 3.36, "Al–Al": 3.69}, "lowest_mixture_of_other_formulas": [{"formula": "NaAlSi2O6", "space_group": "C2/c", "share_of_atoms": 0.588, "formation_energy_eV_per_atom": -3.007, "structure_is_from": "the Materials Project"}, {"formula": "NaAlSiO4", "space_group": "Pca2_1", "share_of_atoms": 0.412, "formation_energy_eV_per_atom": -2.976, "structure_is_from": "the Materials Project"}], "energy_above_that_mixture_meV_per_atom": 45}, "measured": ["Measured on Na2Al2Si3O10 (phase not stated): formation enthalpy -1242 kcal/mol (298 K).", "Measured: volume 12.96 Å³/atom (diffraction)."], "notes_on_the_results": {"notes": ["DFT reaches this structure both by itself and after a learned potential has taken the relaxation's first steps. No distortion of lower symmetry was looked for, except any that an order of spins or orbitals brings, so the crystal may be unstable against one.", "Through its 5 O, Na1 shares an edge with 1 Si, and corners with 2 Na (Na–O–Na 121 to 124°), 3 Al and 5 Si. Through its 6 O, Na2 shares edges with 1 Al and 2 Si, and corners with 4 Na (Na–O–Na 109 to 124°), 3 Al and 3 Si. Through its 4 O, Al1 shares corners with 3 Na and 4 Si. Through its 4 O, Al2 shares an edge with 1 Na, and corners with 3 Na and 4 Si. Through its 4 O, each Si shares edges with 0 to 4 Na, and corners with 0 to 4 Na, 2 to 3 Al and 1 to 2 Si (Si–O–Si 131 to 132°).", "Learned potentials relaxed some other structures of this formula and put them higher, and DFT didn't calculate them, so one may still be lower.", "No moments survive from a start with parallel spins.", "The band gap is direct, at Γ."]}, "run_times": {"relaxation_and_ground_state": ["The learned potential PET-MAD, first guess at the structure, which DFT may not use (34 atoms): 30 s on 4 vCPUs (AMD EPYC).", "r²SCAN single point, 3 runs (34 atoms): from 14 s (24 k-points, spin-polarised) to 29 s (96 k-points) on 16 vCPUs (AMD EPYC), summing to 59 s.", "r²SCAN relaxation, 2 runs (34 atoms): 15 s (24 k-points, 5 steps) and 19 s (18 k-points, 7 steps) on 16 vCPUs (AMD EPYC).", "r²SCAN single point with band energies, 2 runs (34 atoms, 24 k-points): 18 s (bands at 14 k-points) and 31 s (bands at 64 k-points) on 16 vCPUs (AMD EPYC).", "Together these used 40 vCPU-minutes."]}}